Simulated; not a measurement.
{"formula": "C7H2ClF3O2", "space_group": "P2_1/c", "property": "orbital make-up of the electronic states", "method": {"name": "r²SCAN+rVV10, with Löwdin's projections of the states", "program": "our DFT code", "known_error": "In our tests on 61 crystals, our DFT code and VASP agreed within 0.05 eV on a centre and 1 point on a share nine times in ten, but another choice of orbitals often changes a share by 10 to 60% of itself, and typically moves a centre by 0.1 eV, or by 0.3 for an early metal's d and 0.7 for a metal's p."}, "notes": ["Our DFT code projects the states on free atoms' orbitals, made orthogonal by Löwdin's method, and our own script averages over energy, so counts and shares are approximate.", "A shell's centre is the mean energy of the middle 80% of its filled states, over all its element's atoms, and its marks are the means around their 10% and 90% points. Its count includes its share of the bonds, so a formally empty shell has one too.", "Energies are from the valence-band top, and states are counted down to −12 eV. A shell may have gaps between its marks, so its centre is a mean and needn't be a level. Weight in a distant band can pull a mark far out, and the centre too.", "The shares of the highest filled and the lowest empty state are means over any states that are degenerate with them. Those within 0.3 eV can differ, since a flatter band nearby can outweigh that state.", "The rest of the states lies in shells that aren't named, such as most elements' outer s, or in no orbital, as between the atoms.", "The remaining notes are on the crystal's structure and ground state.", "In a crystal of molecules, the gap in r²SCAN+rVV10 was typically 35 to 45% narrower than by G₀W₀ in our tests."], "caution": "Some of these results are doubtful; see the notes after them.", "values": {"filled_shells": {"C 2p": {"electrons_per_atom": 2.4, "centre_eV": -5.55, "lower_mark_eV": -10.0, "upper_mark_eV": -0.7}, "H 1s": {"electrons_per_atom": 0.5, "centre_eV": -6.77, "lower_mark_eV": -10.5, "upper_mark_eV": -3.7}, "O 2p": {"electrons_per_atom": 4.6, "centre_eV": -4.0, "lower_mark_eV": -8.5, "upper_mark_eV": -1.2}, "Cl 3p": {"electrons_per_atom": 5.0, "centre_eV": -3.16, "lower_mark_eV": -6.4, "upper_mark_eV": -1.1}, "F 2p": {"electrons_per_atom": 5.2, "centre_eV": -6.01, "lower_mark_eV": -9.2, "upper_mark_eV": -3.2}}, "shares_within_0.3_eV_of_the_valence_band_top_percent": {"C 2p": 72, "F 2p": 17, "Cl 3p": 8, "O 2p": 1, "the rest": 1}, "shares_within_0.3_eV_of_the_conduction_band_bottom_percent": {"C 2p": 76, "O 2p": 16, "F 2p": 4, "Cl 3p": 1, "the rest": 4}, "shares_of_the_highest_filled_state_percent": {"C 2p": 74, "F 2p": 19, "Cl 3p": 4, "O 2p": 1, "the rest": 1}, "shares_of_the_lowest_empty_state_percent": {"C 2p": 76, "O 2p": 16, "F 2p": 4, "the rest": 4}}, "structure": {"cell": {"a": 4.306, "b": 13.509, "c": 12.211, "beta": 106}, "sites": [["C", "4e", 0.0848, 0.2349, 0.271], ["C", "4e", 0.1415, 0.1379, 0.2438], ["C", "4e", 0.168, 0.1874, 0.7126], ["C", "4e", 0.2845, 0.1181, 0.1572], ["C", "4e", 0.3151, 0.2049, 0.6255], ["C", "4e", 0.372, 0.1976, 0.099], ["C", "4e", 0.3987, 0.1167, 0.5673], ["H", "4e", 0.1198, 0.112, 0.7329], ["H", "4e", 0.3815, 0.5666, 0.0354], ["O", "4e", 0.31, 0.0342, 0.5885], ["O", "4e", 0.4287, 0.6328, 0.0041], ["Cl", "4e", 0.3463, -0.0014, 0.1228], ["F", "4e", 0.0527, 0.0644, 0.3003], ["F", "4e", 0.0588, 0.7504, 0.6462], ["F", "4e", 0.5117, 0.1765, 0.0173]], "relaxed_in": "r²SCAN+rVV10", "starting_structure": "a measured one from the Crystallography Open Database"}, "ground_state": {"method": "r²SCAN+rVV10", "program": "our DFT code", "energy_above_hull_meV_per_atom": 233, "magnetic_order": "none"}, "notes_on_the_results": {"notes": ["What a shell has below the lowest energy that is counted, as in the 2s bands of N, O and F, is left out, so its count can be short. That limit may run through a band here, so the marks and centres of H 1s may depend on it.", "The remaining notes are on the crystal's structure and ground state.", "Its volume ends 9% smaller than in the measured structure from which it began. The calculation leaves out thermal and zero-point expansion."]}, "run_times": {"this_property": ["Our DFT code, r²SCAN+rVV10 single point with density of states (60 atoms, 54 k-points, 260-point k-mesh for the density of states): 4.2 min on 16 vCPUs (Intel Xeon)."]}}